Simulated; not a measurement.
{"formula": "Y2Pd5Ge2", "space_group": "P4/mmm", "property": "electric field gradients and quadrupole couplings", "method": {"name": "r²SCAN", "program": "our DFT code", "known_error": "In our tests on 74 crystals, 83 quadrupole couplings of various elements lay typically 10% from the measured ones, and within 25% four times in five, though small ones can be far off."}, "notes": ["The gradients are for atoms at rest. Vzz is the tensor's principal value of largest size. A coupling is the size of eQVzz/h, for the isotope's tabulated quadrupole moment Q (Stone, IAEA, INDC(NDS)-0833, 2021). A site's number counts its element's sites in the structure's order."], "caution": "Some of these results are doubtful; see the notes after them.", "values": {"sites": {"Y1": {"Vzz_1e21_V_per_m2": 1.21, "asymmetry": 0.0}, "Y2": {"Vzz_1e21_V_per_m2": -1.85, "asymmetry": 0.0}, "Pd1": {"Vzz_1e21_V_per_m2": -6.78, "asymmetry": 0.0, "isotope": "105Pd", "quadrupole_coupling_size_MHz": 108, "highest_NQR_line_MHz": 32.5}, "Pd2": {"Vzz_1e21_V_per_m2": -3.66, "asymmetry": 0.21, "isotope": "105Pd", "quadrupole_coupling_size_MHz": 58.4, "highest_NQR_line_MHz": 17.4}, "Ge": {"Vzz_1e21_V_per_m2": 5.91, "asymmetry": 0.0, "Vzz_axis": "along c (towards a neighbouring Ge)", "isotope": "73Ge", "quadrupole_coupling_size_MHz": 28.0, "highest_NQR_line_MHz": 4.67}}}, "structure": {"cell": {"a": 4.188, "c": 9.081}, "sites": [["Y", "1a", 0, 0, 0], ["Y", "1b", 0, 0, 0.5], ["Pd", "1c", 0.5, 0.5, 0], ["Pd", "4i", 0, 0.5, 0.2237], ["Ge", "2h", 0.5, 0.5, 0.3668]], "relaxed_in": "r²SCAN", "starting_structure": "a calculated one from the Alexandria database"}, "ground_state": {"method": "r²SCAN", "program": "our DFT code", "energy_above_hull_meV_per_atom": 12, "magnetic_order": "none"}, "notes_on_the_results": {"notes": ["By Löwdin's projections, Ge's p orbital along the axis of Vzz holds 0.91 electrons, and the two across it 1.10 each on average. These counts move charge from anions to cations, so they compare only between sites with like neighbours, and to about 0.03 electron. In our tests an imbalance of under 0.2 electron followed the gradient poorly.", "The gradient at Pd1 and Pd2 is what is left of large parts that cancel. In our repeats of gradients over 0.3 × 10²¹ V/m² that passed our other checks, our DFT code's and VASP's sizes differed by over a quarter at 3 of 36 sites of Pd and 12 of 55 of Pt.", "At Y1, Y2, Pd1 and Pd2, a coarser mesh of k-points may change the gradient by up to a quarter, or by 0.04 × 10²¹ V/m² where it is small."]}, "run_times": {"this_property": ["Our DFT code, r²SCAN single point with electric field gradients (9 atoms, 2,352 k-points): 13 s on 16 vCPUs (AMD EPYC).", "Our DFT code, r²SCAN single point with electric field gradients (9 atoms, 1,152 k-points): 27 s on 4 vCPUs (AMD EPYC).", "Our DFT code, r²SCAN single point (9 atoms, 576 k-points): 26 s on 4 vCPUs (AMD EPYC).", "Together these used 7.0 vCPU-minutes."]}}